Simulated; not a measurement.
{"property": "migration barrier of a dopant or an impurity", "host": "MoS2", "host_structure": "bulk 2H", "guest": "Fe", "defect": "interstitial Fe", "charge": 0, "unpaired_electrons": 2, "choice_of_charge": "A rough first look in r²SCAN tried the charges +3, +2, +1 and 0, and set aside +3, for which it had no lowest form that held its carriers. This one was taken as the lowest of the rest over part of the gap. It needn't be the stable one at a given Fermi level.", "definition": "The highest point of the lowest path that was found on which the guest can travel without end in at least one direction, counted from the defect's lowest form (a form is a relaxed local minimum), at a fixed charge and spin. As for diffusion in equilibrium, the path needn't pass through that form, though a guest that starts there has to get out of it first. The guest may take a host atom's site while that atom stays beside it (within 3.3 Å for the lowest form, unless the path has a lower one, and about 4.7 Å on the way, or 0.3 Å more in the larger cell). It leaves out the energy to form the defect, and any trapping at others.", "method": "Plane-wave PAW DFT in our DFT code, on the host's measured lattice (Physical Review B 65, 092105, 2002), with the supercell fixed and all atoms free, but for one far atom in each layer, whose two coordinates along the layer were fixed to keep the layers in register. Forms were relaxed from many starts and joined by climbing-image elastic bands, in r²SCAN at 420 eV, in 72 sites with one mean-value k-point. The search then went on from its low forms and hops in 192 sites with one mean-value k-point. In all it took 211 relaxations and 151 bands in r²SCAN. r²SCAN's barrier is from single points on the deciding structures, at 520 eV with 2×2×2 k-points. HSE06's adds to each of those the change from r²SCAN to HSE06 in the 72-site cell, where both relaxed the forms and the bands. HSE06 had no search of its own. The number of unpaired electrons was held, and a path on which it changes could be lower. There is no zero-point, thermal, spin–orbit or added dispersion term.", "known_errors": "Against measured barriers of interstitials, r²SCAN missed 13 in covalent semiconductors, mostly silicon, by 0.11 eV on average (at worst 0.75 too low); 5 of H, Li and He in TiO₂, SnO₂ and In₂O₃ by 0.42 eV on average (at worst 1.15 too low); and 10 loosely measured ones, most in nitrides, by 0.43 eV on average (at worst 1.15 too low). HSE06 did about as well. None was of a halogen or in HfO₂, ZrO₂ or Al₂O₃, and a measured barrier can include trapping or be along a harder direction. The search can miss a lower form or path. A second one, with other random starts and twice the effort, moved 3 of 97 barriers by over 0.1 eV. VASP, on the same structures, came within 0.02 eV of 18 r²SCAN barriers of closed-shell defects in hosts with a gap, on average, and 0.11 at worst.", "doubts": ["Some of these results are doubtful; see the notes after them."], "migration_barrier_eV": {"r2SCAN": 0.63, "HSE06": 0.41}, "r2SCAN_barrier_is_for_travel": "within the (0 0 1) plane", "directions": {"about": "These are r²SCAN's as relaxed, and those by extent count from form A. Directions and planes are in the conventional cell, and stand for their equivalents, which together may span more dimensions than one path does. All but the lowest had a lighter search, and so are upper bounds.", "r2SCAN_barriers_by_extent_of_travel_eV": {"within the (0 0 1) plane": 0.65, "in all three dimensions": 3.61}}, "path": {"about": "Structures and energies here are r²SCAN's as relaxed, before the final single points, and energies count from form A. A letter stands for all of a form's copies by symmetry, and a hop may be taken either way. Up to five of the lowest forms are listed, with those on the path. Other atoms than those named may lie well off their sites.", "forms": {"A": {"r2SCAN_energy_eV": 0.0, "is": "Fe between the sites. Nearest to the guest are 4 S at 2.09 to 2.18 Å."}, "B": {"r2SCAN_energy_eV": 0.5, "is": "Fe between the sites. Nearest to the guest are 6 S at 2.39 to 2.40 Å."}, "C": {"r2SCAN_energy_eV": 0.61, "is": "Fe between the sites. Nearest to the guest are 3 S at 2.15 Å."}, "D": {"r2SCAN_energy_eV": 4.1, "is": "Fe 0.7 Å from a site of S, with a displaced S atom 1.9 Å from it. Nearest to the guest are 1 S at 1.90 Å and 3 Mo at 2.33 Å."}}, "hops": [{"hop": 1, "between": ["B", "A"], "largest_moves": "Fe by 1.8 Å", "r2SCAN_energies_along_it_eV": [0.5, 0.65, 0.6, 0.29, 0.0], "is_the_highest": true, "its_moments_or_occupations_change_on_the_way": true}], "a_sequence_of_hops_that_repeats": [1, 1], "at_the_highest_saddle": "Nearest to the guest are 3 S at 2.20 to 2.24 Å and 3 S at 2.60 to 2.65 Å."}, "other_spins_with_energies_over_this_lowest_form": [{"unpaired_electrons": 4, "lowest_form_eV": {"r2SCAN_in_the_smaller_cell": 0.43}, "top_of_its_path_eV": {"r2SCAN_in_the_smaller_cell": 0.92}}, {"unpaired_electrons": 0, "is_a_closed_shell": true, "lowest_form_eV": {"r2SCAN_in_the_smaller_cell": 0.61}, "top_of_its_path_eV": {"r2SCAN_in_the_smaller_cell": 1.97}}], "r2SCAN_as_relaxed_by_sites_in_the_supercell_eV": {"72": 0.63, "192": 0.65, "72, for the larger cell's form and saddle": 0.63}, "structures": {"about": "The cells are the host's measured ones. The atoms are those within 4.5 Å of the guest, in Å from it, as r²SCAN relaxed them. The saddle needn't lie beside the lowest form.", "space_group": "P6_3/mmc (194)", "conventional_cell_ang": [[3.169, 0.0, 0.0], [-1.585, 2.744, 0.0], [0.0, 0.0, 12.324]], "supercell_ang": [[12.676, 0.0, 0.0], [-6.338, 10.978, 0.0], [0.0, 0.0, 24.648]], "lowest_form": ["Fe 0.00 0.00 0.00", "S 0.00 0.06 2.09", "S -1.65 -0.87 -1.10", "S 1.65 -0.87 -1.10", "S 0.00 1.88 -1.10", "Mo 0.00 0.04 -2.71", "S 1.58 -2.67 2.03", "S -1.59 -2.67 2.03", "S 3.16 0.05 2.04", "S -3.16 0.05 2.03", "S 0.00 -3.60 -1.10", "S 1.57 2.80 2.03", "S -1.58 2.80 2.03", "S -3.17 1.88 -1.11", "S 3.17 1.88 -1.11", "Mo 1.60 -0.87 3.62", "Mo -1.61 -0.87 3.62", "Mo 0.00 1.91 3.62", "Mo 1.59 -2.70 -2.65", "Mo -1.59 -2.70 -2.65", "Mo -3.19 0.06 -2.68", "Mo 3.19 0.06 -2.68", "Mo -1.59 2.80 -2.66", "Mo 1.60 2.80 -2.66"], "highest_saddle": ["Fe 0.00 0.00 0.00", "S -1.24 -0.72 1.67", "S -1.24 1.16 -1.46", "S 0.39 -1.66 -1.46", "S 0.33 2.00 1.63", "S 1.90 -0.72 1.63", "S 1.91 1.10 -1.47", "Mo -1.24 -0.72 -3.01", "S -2.82 -1.63 -1.46", "Mo -1.26 1.12 3.22", "Mo 0.34 -1.65 3.22", "Mo 0.35 2.04 -3.04", "Mo 1.95 -0.73 -3.04", "S -2.83 2.02 1.64", "S 0.34 -3.46 1.64", "Mo 1.93 1.11 3.20", "S 0.34 3.86 -1.47", "S 3.52 -1.64 -1.47", "S 3.51 2.02 1.63"]}, "notes_on_the_results": {"doubts": ["By the program's test, r²SCAN's top is a crossing of two electronic states, and not a smooth saddle.", "In r²SCAN, at the highest saddle, 1.0 electrons are in levels that lie above the host's conduction edge or under 0.15 eV below it, so they may be the host's, and the defect may not hold this charge there."]}, "warnings_in_any_run_including_those_set_aside": {"cutoff_below_recommended": "The cutoff of 420 eV is below the recommended 500 eV.", "changed_orbitals": "An atom's p, d or f electrons moved to other orbitals or atoms between two SCF runs.", "changed_spin": "The magnetic moment of an atom or the cell changed by 0.2 Bohr magnetons between two SCF runs.", "neb_electronic_states": "The barrier may be based on energies from two different electronic states.", "barrier_in_doubt": "The path is highest at an end point, so it has no barrier, to the accuracy of force_tolerance.", "neb_end_point": "The last end point has a residual force of 0.0855 eV/Å, so the barrier from this end point is underestimated.", "band_order_not_read": "Two electronic states cross at the path's highest point.", "gap_may_close": "At image 2: The band gap may be spurious or overestimated because this calculation uses exact exchange with too few k-points."}, "run_times": ["a first look at one charge, with several r²SCAN relaxations side by side, in our DFT code (73 atoms): 896 s on 16 vCPUs (AMD EPYC).", "a stretch of the search, which is many r²SCAN relaxations and elastic bands, in our DFT code, 8 runs (73 atoms): 493 to 7,089 s each on 16 vCPUs (AMD EPYC).", "r²SCAN single point, in our DFT code, 11 runs (73 atoms): 14 to 49 s each on 16 vCPUs (AMD EPYC, Intel Xeon).", "a stretch of the search, which is many r²SCAN relaxations and elastic bands, in our DFT code, 4 runs (193 atoms): 1,838 to 8,771 s each on 32 vCPUs (AMD EPYC).", "r²SCAN single point, at the higher cutoff and on the finer mesh, in our DFT code, 4 runs (193 atoms): 696 to 2,044 s each on 16 vCPUs (AMD EPYC, Intel Xeon).", "relaxations in r²SCAN and then in HSE06, in our DFT code (73 atoms): 301 s on 16 vCPUs (AMD EPYC).", "elastic bands in r²SCAN and then in HSE06, with their ends' relaxations, in our DFT code, 3 runs (73 atoms): 2,103 to 4,117 s each on 16 vCPUs (AMD EPYC).", "elastic bands in r²SCAN and then in HSE06, with their ends' relaxations, in our DFT code (73 atoms): 2,550 s on 32 vCPUs (AMD EPYC).", "HSE06 single point, in our DFT code (73 atoms): 210 s on 16 vCPUs (AMD EPYC)."]}